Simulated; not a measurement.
{"formula": "LiAc4AuO8", "space_group": "Cmmm", "property": "band gap", "method": {"name": "HSE06, without phonons or spin–orbit coupling, but for the values that name the coupling", "program": "dft", "known_error": "In our one test on a compound with trivalent Cu, Ag or Au, the mixed-valent AgO, HSE06's gap was a few tenths of an eV narrower than the measured one, though it often overstates other metals' gaps between d levels."}, "notes": ["If this gap lies between the filled and the empty d levels of Au, excitations within that shell can absorb light far below it.", "HSE06's band edges were sought on its k-mesh, at points where the ground state's bands lie at or near their edges, and where its own levels pointed to a narrower gap. So a place that symmetry doesn't fix is usually taken from those bands, and is only rough.", "The change that spin–orbit coupling makes to the gap is from HSE06 made self-consistent with it.", "Coordinates of k are in the reciprocal axes of the conventional cell."], "structure": {"cell": {"a": 5.905, "b": 13.038, "c": 5.906}, "sites": [["Li", "2a", 0, 0, 0], ["Au", "2c", 0.5, 0, 0.5], ["Ac", "4i", 0, 0.3521, 0], ["Ac", "4j", 0, 0.1486, 0.5], ["O", "8m", 0.25, 0.25, 0.249], ["O", "8o", 0.2562, 0, 0.2566]], "relaxed_in": "r²SCAN", "starting_structure": "a guess, made by putting other elements into another crystal's structure, and relaxing or resizing it with learned potentials"}, "values": {"band_gap_eV": 2.97, "gap_type": "indirect", "valence_top_at": "near k = (0, 0, 0.43)", "conduction_bottom_at": "zone-boundary point k = (0.5, 0.5, 0.5)", "least_direct_gap_eV": 3.16, "least_direct_gap_at": "zone-boundary point k = (0.5, 0.5, 0.5)", "band_gap_with_spin_orbit_eV": 3.01, "least_direct_gap_with_spin_orbit_eV": 3.08}, "ground_state": {"method": "r²SCAN", "program": "dft", "energy_above_hull_meV_per_atom": 0, "band_gap_eV": 1.87, "band_gap_with_spin_orbit_eV": 1.88, "magnetic_order": "none"}, "notes_on_the_results": {"notes": ["In hindsight, the test on AgO probably shows no error of HSE06's."]}, "run_times": {"this_property": ["HSE06 single point with band energies (14 atoms, 48 k-points, bands at 2 k-points): 36 s on 32 vCPUs (Intel Xeon).", "HSE06 single point with band energies (14 atoms, 3×3×3 k-mesh, bands at 2 k-points): 13 s on 16 vCPUs (AMD EPYC).", "HSE06+SOC single point with band energies (14 atoms, 3×3×3 k-mesh, bands at 2 k-points): 15 min on 32 vCPUs (AMD EPYC).", "Together these used 8.6 vCPU-hours."]}}